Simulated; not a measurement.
{"about": "The threshold displacement energy is the least kinetic energy that one atom of a crystal has to be given for a defect to be left behind. It decides which ions and electrons damage the crystal in plasma etching, ion implantation and electron microscopy, and it depends strongly on the direction of the kick.", "case": "Te, bonded to 6 Sb, in Sb2Te3 (tetradymite structure), kicked in one direction (random direction 5, along [0.66 −1 0.34 −0.02], 48° from pointing at a bonded neighbour)", "series": ["Displacing Te, bonded to 6 Sb, in Sb2Te3 (tetradymite structure), as the kick's direction (indexed in hexagonal axes) changes", "Displacing an atom X, bonded to 6 A, in crystals A2X3 of the tetradymite structure, with the kick's direction fixed (random direction 5, along [0.66 −1 0.34 −0.02], 48° from pointing at a bonded neighbour), as the crystal changes"], "method": "Born–Oppenheimer molecular dynamics in r²SCAN, in VASP (plane waves to 300 eV, the PAW files Sb, Te, one mean-value k-point, no spin, and Gaussian smearing of 0.1 eV), in a cell of 140 atoms at the lattice constants of r²SCAN+rVV10. One atom of the relaxed crystal is given the kick, and our own velocity Verlet integrator moves the atoms on VASP's forces. Friction on the half of the atoms that lie farthest from the kick stands in for the rest of the crystal. A trajectory ends once every atom is back on a site of its own element, though not necessarily its first one, or once the damage has stopped changing. What is left is then relaxed, and counts as damage if an atom is still out of place and the cell lies over 0.5 eV above the perfect one. The kick is raised in strides of 20%, or more while no atom gets far, and the first stride that leaves damage is halved. Where an atom first went over 1.8 bonds and came back, at under two thirds of the threshold, the kicks 9.5% on either side are tried too. This is the bulk crystal, in which the next layer stops an atom that would leave a monolayer.", "limits": "The nuclei are classical and start at rest, with no thermal or zero-point motion, which would blur the threshold. The electrons stay in their lowest state without spin, so excited states and doping play no part. The cell as a whole is neutral, though a vacancy and an interstitial in it can take opposite charges. Damage counts as lasting if it's still there at the end, however small the barrier to its healing, so much of it may not survive at room temperature. A stronger kick doesn't always leave more damage, and a narrow window of damage can be missed between the kicks that were tried, or below them.", "tests_of_the_method": "The cell's size, the friction and the rules for ending a trajectory were tested without DFT, on 180 thresholds in eight classical models of Si, diamond, SiC, GaN, CdTe, quartz and MgO, against longer runs in cells of about 4,000 atoms with no friction, and with the damage relaxed in both. Of the thresholds for any damage, 60% were the same and 86% within 20%, but 8% differed by over a factor of 1.5, and those for a vacancy and an interstitial did about as well. In the same models a search in steps of 9.5% found a lower window of damage in a tenth of the cases, a median 30% lower. The PAW files' errors at short range are from two free atoms' energy in r²SCAN, in VASP at 400 eV, less that with all electrons, in PySCF. Of 24 relaxed vacancy–interstitial pairs that were drawn at random (in Al2O3, AlN, GaAs, Ge, MgO, Si3N4, SiC, SiGe, SiO2), and run for 0.5 ps at about 250 K, 24 lasted. ", "lab_check": "In crystals of this sort these thresholds haven't been checked against measurements. In oxides, the same method's least thresholds for O came out 60% and 72% under two measured ones.", "crystal_in_r²SCAN": {"name": "Sb2Te3 (tetradymite structure)", "axes_in_which_directions_are_indexed_Å": {"a": [4.286, 0.0, 0.0], "b": [-2.143, 3.712, 0.0], "c": [0.0, 0.0, 31.085]}, "volume_per_atom_Å³": 32.96, "masses_Da": {"Sb": 121.76, "Te": 127.6}, "shortest_distance_between_the_supercell's_images_Å": 17.2, "the_struck_atom's_bonds_Å": {"Sb": [3.16, 3.16, 3.17, 3.17, 3.17, 3.18]}, "note": "The cell, and so its axes and volume, are r²SCAN+rVV10's.", "the_struck_atom's_Bader_charge": -0.49, "mean_Bader_charges": {"Sb": 0.59, "Te": -0.39}}, "direction": {"name": "random direction 5, along [0.66 −1 0.34 −0.02], 48° from pointing at a bonded neighbour", "unit_vector": [0.65, -0.754, -0.098], "atoms_near_its_line": [{"element": "Sb", "ahead_Å": 0.66, "aside_Å": 3.11}, {"element": "Sb", "ahead_Å": 2.06, "aside_Å": 2.41}, {"element": "Sb", "ahead_Å": 2.13, "aside_Å": 2.34}, {"element": "Te", "ahead_Å": 4.19, "aside_Å": 0.89}, {"element": "Sb", "ahead_Å": 4.84, "aside_Å": 2.23}]}, "threshold_displacement_energy_in_r²SCAN": {"for_any_lasting_damage": {"eV": 15.0, "between_eV": [14.3, 15.7]}, "for_a_vacancy_and_an_interstitial": {"eV": 15.0, "between_eV": [14.3, 15.7]}, "about": "Each is the middle of the two kicks that it lies between. The second needs an empty site: one that is left over when as many sites as possible are each given an atom of their own, within 0.8 of their shortest bond, or 0.65 for an atom of another element that has a nearer site. The second is usually sought up to three times the first, or 153 eV. The first also counts switched bonds and swapped atoms, if they cost over 0.5 eV. Either counts damage among any of the crystal's elements, and not only the struck one."}, "kicks_tried_in_r²SCAN": [{"kick_eV": 6.91, "outcome": "no damage: the crystal healed", "farthest_move_of_the_struck_atom_Å": 1.96, "most_kinetic_energy_of_another_atom_eV": 0.8, "fs": 314, "steps": 50, "drift_in_energy_as_percent_of_the_kick": -0.1}, {"kick_eV": 9.95, "outcome": "no damage: the crystal healed", "farthest_move_of_the_struck_atom_Å": 2.55, "most_kinetic_energy_of_another_atom_eV": 1.4, "fs": 419, "steps": 67, "drift_in_energy_as_percent_of_the_kick": -0.1}, {"kick_eV": 11.9, "outcome": "no damage: the crystal healed", "farthest_move_of_the_struck_atom_Å": 2.88, "most_kinetic_energy_of_another_atom_eV": 2.3, "fs": 622, "steps": 97, "drift_in_energy_as_percent_of_the_kick": 0.0}, {"kick_eV": 14.3, "outcome": "no damage: the crystal healed", "farthest_move_of_the_struck_atom_Å": 3.17, "most_kinetic_energy_of_another_atom_eV": 3.6, "fs": 996, "steps": 150, "drift_in_energy_as_percent_of_the_kick": 0.1}, {"kick_eV": 15.7, "outcome": "damage (empty sites: 1 Te; atoms between sites or sharing one: 2 Sb and 2 Te)", "farthest_move_of_the_struck_atom_Å": 3.8, "most_kinetic_energy_of_another_atom_eV": 4.4, "stored_energy_eV": 3.51, "fs": 1401, "steps": 206, "drift_in_energy_as_percent_of_the_kick": -0.4}, {"kick_eV": 17.2, "outcome": "damage (empty sites: 1 Te; atoms between sites or sharing one: 2 Sb and 2 Te)", "farthest_move_of_the_struck_atom_Å": 3.68, "most_kinetic_energy_of_another_atom_eV": 5.3, "stored_energy_eV": 3.51, "fs": 1385, "steps": 206, "drift_in_energy_as_percent_of_the_kick": -0.9}], "course_of_the_weakest_damaging_kick_in_r²SCAN": {"kick_eV": 15.7, "columns": ["fs", "the struck atom's distance from its site, Å", "its kinetic energy, eV", "the cell's potential energy, eV"], "rows": [[7.51, 0.36, 15.42, 0.28], [12.18, 0.59, 14.95, 0.74], [16.94, 0.81, 14.24, 1.44], [24.33, 1.15, 12.72, 2.9], [35.02, 1.59, 10.08, 5.18], [54.33, 2.25, 5.38, 7.67], [77.6, 2.71, 2.24, 6.49], [120.57, 3.16, 0.24, 9.54], [178.52, 3.22, 0.33, 10.28], [261.02, 3.18, 0.44, 11.87], [396.02, 3.3, 0.27, 9.17], [591.02, 3.04, 0.25, 8.77], [883.52, 3.07, 0.03, 7.73], [1326.02, 3.58, 0.06, 6.31]], "highest_potential_energy": {"eV": 11.91, "as_percent_of_the_kick": 76, "fs": 253.5, "the_struck_atom's_distance_from_its_site_Å": 3.18}, "most_kinetic_energy_of_another_atom": {"element": "Te", "eV": 4.37, "fs": 86.5}, "closest_approaches_Å": {"Sb–Sb": 2.76, "Sb–Te": 2.43, "Te–Te": 2.26}, "error_of_the_PAW_files_for_two_free_atoms_that_close_as_percent_of_the_kick": {"Te–Te": -0.1}}, "what_it_leaves_in_r²SCAN": {"kick_eV": 15.7, "the_struck_atom_ends": "between sites, 3.7 Å from its start", "empty_sites": [{"element": "Te", "from_the_struck_atom's_site_Å": 0.0}], "atoms_out_of_place": 4, "those_atoms": [{"atom": "the struck Te (number 2)", "moved_Å": 3.67, "nearest_site": "Te", "from_that_site_Å": 1.24, "from_the_nearest_empty_site_or_its_periodic_image_Å": 3.67, "neighbours_Å": [["Sb", 2.76], ["Te", 3.12], ["Sb", 3.18], ["Sb", 3.22]]}, {"atom": "another Sb (number 10)", "moved_Å": 2.12, "nearest_site": "Sb", "from_that_site_Å": 2.12, "from_the_nearest_empty_site_or_its_periodic_image_Å": 7.54, "shares_that_site_with_number": 27, "neighbours_Å": [["Te", 2.84], ["Te", 2.92], ["Te", 3.01], ["Te", 3.02]]}, {"atom": "another Te (number 27)", "moved_Å": 1.89, "nearest_site": "Sb", "from_that_site_Å": 1.37, "from_the_nearest_empty_site_or_its_periodic_image_Å": 5.56, "shares_that_site_with_number": 10, "neighbours_Å": [["Sb", 2.84], ["Sb", 2.91], ["Te", 3.12], ["Sb", 3.17]]}, {"atom": "another Sb (number 106)", "moved_Å": 1.39, "nearest_site": "Sb", "from_that_site_Å": 1.39, "from_the_nearest_empty_site_or_its_periodic_image_Å": 2.27, "neighbours_Å": [["Te", 2.76], ["Te", 2.85], ["Te", 2.86], ["Sb", 3.3], ["Sb", 3.37]]}], "atoms_that_took_a_like_atom's_site": 0, "stored_energy_eV": 3.51, "stored_as_percent_of_the_kick": 22}, "energies_by_method": {"about": "Single points in VASP, without spin, on the r²SCAN structures from the kick of 15.7 eV, each less the perfect cell's energy in the same method. They show how far the methods agree on the energies behind the threshold, and aren't thresholds themselves.", "potential_energy_of_its_highest_frame": {"r²SCAN": {"eV": 11.9}, "PBEsol": {"eV": 10.36, "percent_over_r²SCAN": -13.0}, "RPBE": {"eV": 10.92, "percent_over_r²SCAN": -8.3}, "HSE06": {"eV": 11.76, "percent_over_r²SCAN": -1.2}, "with_other_settings": {"r²SCAN on four k-points": {"eV": 11.86, "percent_over_r²SCAN": -0.4}}, "the_methods_agree_on_its_sign": true}, "energy_stored_in_the_relaxed_damage": {"r²SCAN": {"eV": 3.51}, "PBEsol": {"eV": 3.28, "percent_over_r²SCAN": -6.4}, "RPBE": {"eV": 3.48, "percent_over_r²SCAN": -0.9}, "HSE06": {"eV": 2.98, "percent_over_r²SCAN": -14.9}, "with_other_settings": {"r²SCAN on four k-points": {"eV": 3.47, "percent_over_r²SCAN": -1.2}}, "the_methods_agree_on_its_sign": true}, "spin": "In r²SCAN, a start from parallel moments on the atoms around the damage finds no lower state with spin."}, "projectiles_from_r²SCAN's_threshold_for_any_damage": {"about": "The least energy with which each could hand a free atom of this element 15.0 eV, in one head-on collision. These aren't a real ion's thresholds: it loses energy on its way in and pushes on several atoms at once, but in a compound can hand on more by way of another element's atom.", "ions_eV": {"H": 482.0, "He": 127.0, "B": 52.1, "F": 33.2, "Ar": 20.7, "As": 16.1, "Xe": 15.0}, "electron_keV": 563.0}, "structures": {"about": "Lengths are in Å, positions are Cartesian, and atoms are counted from 0.", "primitive_cell": {"symbols": ["Sb", "Sb", "Te", "Te", "Te"], "cell": [[2.1429, 1.2372, 10.3616], [-2.1429, 1.2372, 10.3616], [0.0, -2.4744, 10.3616]], "positions": [[0.0, 0.0, 12.3389], [0.0, 0.0, 18.7458], [0.0, 0.0, 0.0], [0.0, 0.0, 6.6796], [0.0, 0.0, 24.4051]]}, "struck_atom_of_the_primitive_cell": 2, "supercell_in_primitive_vectors": [[-4, 1, 2], [0, 3, -4], [0, -4, 3]], "struck_atom_of_the_supercell": {"number": 2, "starts_at": [-2.142, -13.61, -20.718]}, "supercell_after_the_kick_of_15.7_eV": {"symbols": ["Sb", "Sb", "Te", "Te", "Te", "Sb", "Sb", "Te", "Te", "Te", "Sb", "Sb", "Te", "Te", "Te", "Sb", "Sb", "Te", "Te", "Te", "Sb", "Sb", "Te", "Te", "Te", "Sb", "Sb", "Te", "Te", "Te", "Sb", "Sb", "Te", "Te", "Te", "Sb", "Sb", "Te", "Te", "Te", "Sb", "Sb", "Te", "Te", "Te", "Sb", "Sb", "Te", "Te", "Te", "Sb", "Sb", "Te", "Te", "Te", "Sb", "Sb", "Te", "Te", "Te", "Sb", "Sb", "Te", "Te", "Te", "Sb", "Sb", "Te", "Te", "Te", "Sb", "Sb", "Te", "Te", "Te", "Sb", "Sb", "Te", "Te", "Te", "Sb", "Sb", "Te", "Te", "Te", "Sb", "Sb", "Te", "Te", "Te", "Sb", "Sb", "Te", "Te", "Te", "Sb", "Sb", "Te", "Te", "Te", "Sb", "Sb", "Te", "Te", "Te", "Sb", "Sb", "Te", "Te", "Te", "Sb", "Sb", "Te", "Te", "Te", "Sb", "Sb", "Te", "Te", "Te", "Sb", "Sb", "Te", "Te", "Te", "Sb", "Sb", "Te", "Te", "Te", "Sb", "Sb", "Te", "Te", "Te", "Sb", "Sb", "Te", "Te", "Te"], "cell": [[-10.7144, -8.6604, -10.3616], [-6.4286, 13.6091, -10.3616], [8.5715, -12.3719, -10.3616]], "positions": [[-2.15, -13.59, -8.35], [-2.04, -13.4, -2.11], [-0.85, -16.94, -21.56], [-2.12, -13.63, -14.05], [-2.16, -13.6, 3.68], [-4.34, -9.91, -8.56], [-4.27, -9.82, -1.96], [-4.29, -9.88, -20.77], [-4.28, -9.92, -14.06], [-4.28, -9.98, 3.62], [-6.6, -6.07, -6.28], [-6.44, -6.15, -1.93], [-6.45, -6.18, -20.69], [-6.47, -6.18, -14.16], [-6.41, -6.21, 3.7], [-6.46, -8.63, 1.95], [-6.44, -8.68, 8.39], [-6.43, -8.67, -10.44], [-6.45, -8.62, -3.64], [-6.25, -8.77, 14.02], [-8.43, -2.86, -8.27], [-8.59, -2.42, -1.88], [-8.58, -2.48, -20.68], [-8.49, -2.26, -14.3], [-8.56, -2.46, 3.69], [-8.59, -4.89, 2.03], [-8.77, -4.95, 8.27], [-7.52, -5.56, -8.92], [-8.58, -4.93, -3.62], [-8.48, -4.3, 14.41], [-10.72, 1.19, -8.22], [-10.72, 1.25, -2.02], [-10.7, 1.2, -20.75], [-10.69, 1.35, -14.13], [-10.73, 1.26, 3.66], [-2.17, -6.15, -8.48], [-2.1, -6.17, -1.97], [-2.13, -6.17, -20.73], [-2.15, -6.21, -14.06], [-2.12, -6.22, 3.69], [-2.11, -8.63, 1.92], [-2.12, -8.63, 8.35], [-2.15, -8.65, -10.43], [-2.1, -8.64, -3.66], [-2.13, -8.6, 14.0], [-4.29, -2.43, -8.43], [-4.28, -2.45, -1.93], [-4.29, -2.47, -20.66], [-4.31, -2.52, -14.04], [-4.26, -2.46, 3.69], [-4.29, -4.91, 2.03], [-4.4, -5.05, 8.42], [-4.32, -4.94, -10.48], [-4.29, -4.93, -3.64], [-4.31, -4.97, 14.01], [-6.49, 1.2, -8.4], [-6.44, 1.3, -1.9], [-6.44, 1.25, -20.69], [-6.35, 1.31, -14.07], [-6.43, 1.26, 3.71], [-6.39, -1.16, 1.98], [-6.43, -1.32, 8.44], [-6.49, -1.29, -10.39], [-6.45, -1.1, -3.53], [-6.42, -1.23, 14.0], [-8.56, 2.48, 2.08], [-8.56, 2.53, 8.42], [-8.57, 2.47, -10.4], [-8.55, 2.49, -3.67], [-8.57, 2.45, 14.0], [2.15, -8.69, 1.96], [2.19, -8.7, 8.55], [2.14, -8.59, -10.33], [2.15, -8.69, -3.72], [2.31, -8.59, 13.95], [-0.01, -2.45, -8.35], [0.01, -2.47, -1.94], [0.0, -2.49, -20.73], [0.06, -2.49, -14.05], [0.05, -2.55, 3.62], [-0.01, -4.98, 2.0], [-0.02, -4.97, 8.36], [0.03, -4.94, -10.4], [0.01, -4.92, -3.69], [0.01, -4.93, 14.03], [-2.16, 1.23, -8.39], [-2.09, 1.25, -2.13], [-2.14, 1.25, -20.69], [-2.17, 1.17, -14.02], [-2.18, 1.22, 3.64], [-2.12, -1.2, 1.91], [-2.18, -1.31, 8.39], [-2.18, -1.28, -10.33], [-2.18, -1.3, -3.68], [-2.15, -1.29, 14.06], [-4.18, 2.53, 1.84], [-4.31, 2.42, 8.38], [-4.27, 2.44, -10.37], [-4.3, 2.48, -3.65], [-4.31, 2.45, 14.04], [-6.42, 6.24, 1.88], [-6.37, 6.17, 8.29], [-6.42, 6.17, -10.38], [-6.38, 6.17, -3.66], [-6.41, 6.15, 14.04], [6.42, -8.69, 1.97], [6.58, -7.28, 8.39], [6.44, -8.7, -10.31], [6.42, -8.72, -3.7], [6.5, -8.79, 14.19], [4.3, -4.98, 1.96], [4.27, -4.83, 8.28], [4.4, -4.94, -10.34], [4.3, -4.99, -3.71], [4.29, -4.96, 14.13], [2.14, -1.35, 1.88], [2.14, -1.2, 8.52], [2.15, -1.26, -10.32], [2.16, -1.27, -3.69], [2.15, -1.23, 14.04], [0.21, 2.32, 2.2], [-0.07, 2.45, 8.42], [-0.01, 2.47, -10.35], [-0.12, 2.35, -3.93], [-0.04, 2.47, 14.07], [-0.03, -0.02, 12.37], [-0.14, 0.07, 18.42], [0.03, 0.01, 0.0], [-0.11, -0.05, 6.8], [-0.37, -0.54, 24.75], [-2.04, 6.14, 2.02], [-2.17, 6.16, 8.32], [-2.14, 6.16, -10.4], [-2.13, 6.14, -3.69], [-2.17, 6.19, 14.04], [-4.28, 9.91, 1.99], [-4.26, 9.99, 8.46], [-4.28, 9.85, -10.4], [-4.23, 9.92, -3.66], [-4.25, 9.87, 13.97]]}}, "run_times": ["r²SCAN+rVV10 relaxation of the crystal's own cell in VASP (5 atoms): 5,179 s on 16 vCPUs (AMD EPYC).", "r²SCAN relaxation in VASP (140 atoms): 598 s on 32 vCPUs (AMD EPYC).", "a leg of a r²SCAN trajectory in VASP, 14 runs (140 atoms): 406 to 3,710 s each on 32 vCPUs (AMD EPYC, Intel Xeon).", "r²SCAN relaxation after a trajectory, in VASP, 2 runs (140 atoms): 847 to 1,400 s each on 32 vCPUs (AMD EPYC).", "single points in VASP (r²SCAN, PBEsol, RPBE), 3 runs (140 atoms): 188 to 324 s each on 32 vCPUs (AMD EPYC).", "single point in VASP (r²SCAN), 4 runs (140 atoms): 279 to 580 s each on 32 vCPUs (AMD EPYC, Intel Xeon).", "single points in VASP (r²SCAN, HSE06), 3 runs (140 atoms): 3,659 to 4,995 s each on 32 vCPUs (AMD EPYC).", "r²SCAN single point in VASP, with Bader's charges by critic2 (140 atoms): 302 s on 32 vCPUs (Intel Xeon)."]}